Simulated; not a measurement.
{"formula": "HfNi2ZnAl4", "space_group": "I4/mmm", "property": "orbital make-up of the electronic states", "method": {"name": "r²SCAN, with Löwdin's projections of the states", "program": "our DFT code", "known_error": "In our tests on 61 crystals, our DFT code and VASP agreed within 0.05 eV on a centre and 1 point on a share nine times in ten, but another choice of orbitals often changes a share by 10 to 60% of itself, and typically moves a centre by 0.1 eV, or by 0.3 for an early metal's d and 0.7 for a metal's p."}, "notes": ["Our DFT code projects the states on free atoms' orbitals, made orthogonal by Löwdin's method, and our own script averages over energy, so counts and shares are approximate.", "A shell's centre is the mean energy of the middle 80% of its filled states, over all its element's atoms, and its marks are the means around their 10% and 90% points. Its count includes its share of the bonds, so a formally empty shell has one too.", "In our tests against measurement (in arXiv:1505.05245 and arXiv:2007.11150), r²SCAN put the d states of Zn and Cd 1.6 to 3.2 eV too high.", "Energies are from the Fermi level, and states are counted down to −12 eV, or −17 for Hf 5d, Zn 3d and Al 3p. A shell may have gaps between its marks, so its centre is a mean and needn't be a level. Weight in a distant band can pull a mark far out, and the centre too.", "Densities of states are of both spins, and are converged to about 5%, except beside narrow peaks and in dips. Those at the Fermi level are averaged over about 0.1 eV, so beside a steep edge they take in its tail.", "The rest of the states lies in shells that aren't named, such as most elements' outer s, or in no orbital, as between the atoms. Most metals' empty p shells aren't projected on, so their neighbours' counts and shares take in part of that weight.", "These states are calculated without spin–orbit coupling, which would split Hf 5d."], "structure": {"cell": {"a": 3.97, "c": 14.41}, "sites": [["Hf", "2a", 0, 0, 0], ["Ni", "4e", 0, 0, 0.2387], ["Zn", "2b", 0, 0, 0.5], ["Al", "8g", 0, 0.5, 0.146]], "relaxed_in": "r²SCAN", "starting_structure": "a calculated one, made by putting other elements into a structure from the Materials Project or the Crystallography Open Database and relaxing it with the learned potential PET-OMat"}, "values": {"filled_shells": {"Hf 5d": {"electrons_per_atom": 3.7, "centre_eV": -2.09, "lower_mark_eV": -6.0, "upper_mark_eV": -0.4}, "Ni 3d": {"electrons_per_atom": 9.0, "centre_eV": -2.41, "lower_mark_eV": -4.0, "upper_mark_eV": -1.1}, "Zn 3d": {"electrons_per_atom": 9.9, "centre_eV": -7.38, "lower_mark_eV": -7.6, "upper_mark_eV": -7.0}, "Al 3p": {"electrons_per_atom": 2.4, "centre_eV": -3.96, "lower_mark_eV": -8.0, "upper_mark_eV": -0.9}}, "states_at_the_fermi_level_per_eV_per_atom": 0.38, "mean_states_per_eV_per_atom_in_ranges_from_the_fermi_level": {"−1.5 to 0 eV": 0.58, "−0.3 to 0 eV": 0.38, "0 to 0.3 eV": 0.37, "0 to 1.5 eV": 0.23}, "shares_at_the_fermi_level_percent": {"Ni 3d": 31, "Hf 5d": 30, "Al 3p": 26, "Zn 3d": 1, "the rest": 12}, "states_at_the_fermi_level_per_eV_per_atom_of_its_element": {"Hf 5d": 0.92, "Ni 3d": 0.48, "Zn 3d": 0.018, "Al 3p": 0.2}}, "ground_state": {"method": "r²SCAN", "program": "our DFT code", "energy_above_hull_meV_per_atom": 41, "magnetic_order": "none"}, "notes_on_the_results": {"notes": ["Within 1.5 eV of the Fermi level the density of states, per eV and atom and averaged over about 0.1 eV, is highest (0.75) at −1.30 eV. Within 1.5 eV of the Fermi level it is lowest (0.17) at +0.80 eV."]}, "run_times": {"this_property": ["Our DFT code, r²SCAN single point with density of states (8 atoms, 9×9×9 k-mesh, 17×17×17 k-mesh for the density of states): 12 s on 16 vCPUs (AMD EPYC)."]}}